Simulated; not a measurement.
{"formula": "BaCu13", "space_group": "Fm-3c", "property": "plasma frequency and Fermi velocity", "method": {"name": "r²SCAN", "program": "The DFT code and BoltzTraP2 26.3.1", "known_error": "In our tests on 28 metals, its plasma frequencies missed the measured ones by 13% in the median and were mostly too high, most of all in the magnets Fe and FeSn, at 1.7 and 2.6 times the measured."}, "notes": ["BoltzTraP2 interpolated the bands from 6851 irreducible k-points. The sums over the Fermi surface are at 300 K, without spin–orbit coupling. The plasma frequency is Drude's, unscreened. All electrons are taken to have one mean free path λ, which isn't calculated. Correlations that make electrons heavier are left out."], "values": {"plasma_frequency_eV": 5.12, "rms_fermi_velocity_1e5_m_per_s": 6.34, "resistivity_times_mean_free_path_1e-16_ohm_m2": 12.6}, "structure": {"cell": {"a": 11.605}, "sites": [["Ba", "8a", 0.25, 0.25, 0.25], ["Cu", "8b", 0, 0, 0], ["Cu", "96i", 0, 0.1142, 0.1792]], "relaxed_in": "r²SCAN", "starting_structure": "a calculated one from the Materials Project"}, "ground_state": {"method": "r²SCAN", "program": "dft", "energy_above_hull_meV_per_atom": 0, "magnetic_order": "none"}, "notes_on_the_results": {"notes": ["On their own k-mesh, these sums have 0.35 states per eV and atom at the Fermi level."]}, "run_times": {"this_property": ["r²SCAN single point with band energies, 54 runs (28 atoms, 5×5×5 k-mesh): from 9 s (bands at 16 k-points) to 1.9 min (bands at 298 k-points) on 16 vCPUs (AMD EPYC), summing to 72 min.", "BoltzTraP2, band interpolation and Boltzmann transport, 7 runs (28 atoms, 8 bands): from 5 s (16 irreducible k-points) to 99 s (2,456 irreducible k-points) on 4 vCPUs (AMD EPYC), summing to 2.6 min.", "BoltzTraP2, band interpolation and Boltzmann transport (28 atoms, 8 bands, 6,851 irreducible k-points): 9.0 min on 32 vCPUs (AMD EPYC).", "Together these used 24 vCPU-hours."]}}